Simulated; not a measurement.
{"formula": "SrMnPtO6", "space_group": "P312", "property": "band gap", "method": {"name": "HSE06, without phonons or spin–orbit coupling", "program": "dft", "known_error": "In our tests on 44 magnetic insulators of 3d metals, HSE06 missed the measured gap, mostly an edge of absorption, by 0.7 eV on average, and was usually too wide."}, "notes": ["Whether the gap is direct is judged in the zone of the magnetic cell, which is twice as large as the crystal's primitive cell and folds its bands.", "HSE06 with spin–orbit coupling isn't set up here for magnets.", "Spin–orbit coupling, which is left out, may change this gap.", "The remaining notes are on the crystal's structure and ground state.", "The magnetic orders were compared without spin–orbit coupling, which is strong on Pt, and can change which is lowest.", "r²SCAN can choose the wrong magnetic order, or give one to a crystal that really has none."], "caution": "Some of these results are doubtful; see the notes after them.", "values": {"band_gap_eV": 1.13, "gap_type": "indirect", "least_direct_gap_eV": 1.26, "band_gap_with_spin_orbit_eV": null}, "structure": {"cell": {"a": 5.086, "c": 5.348}, "sites": [["Sr", "1a", 0, 0, 0], ["Mn", "1d", "1/3", "2/3", 0.5], ["Pt", "1f", "2/3", "1/3", 0.5], ["O", "6l", 0.0113, 0.3863, 0.6979]], "relaxed_in": "r²SCAN", "starting_structure": "a calculated one from the Alexandria database"}, "ground_state": {"method": "r²SCAN", "program": "dft", "energy_above_hull_meV_per_atom": 74, "band_gap_eV": 0.25, "band_gap_with_spin_orbit_eV": 0.0, "magnetic_order": "antiferromagnetic"}, "notes_on_the_results": {"notes": ["HSE06 can hold up moments and open a false gap in a compound of a 4d or 5d metal that is really a metal, as many ruthenates and molybdates are.", "The remaining notes are on the crystal's structure and ground state.", "Against the structure on which the magnetic orders were first compared, the lowest one's relaxation strains the crystal by up to 1.9% and shifts atoms by up to 0.08 Å."]}, "run_times": {"this_property": ["HSE06 single point with band energies (18 atoms, 32 k-points, bands at 1 k-point, spin-polarised): 72 s on 16 vCPUs (AMD EPYC)."]}}